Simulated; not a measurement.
{"formula": "ZnInGaO4", "crystal": "ordered InGaZnO4", "space_group": "R3m", "property": "how much a point defect lowers the lattice thermal conductivity", "of": {"defect": "B on In's site", "site": "3a (0, 0, 0.2153)", "charge": 3, "unpaired_electrons": 1, "guest's_distance_from_that_site_in_r²SCAN_Å": 0.78, "masses_amu": {"B": 10.8, "In": 114.8}, "1e20_per_cm3_as_percent_of_the_atoms": 0.12}, "series": ["Defects on In's site in ordered InGaZnO4, at a charge of +3, as scatterers of heat", "B on In's site in ordered InGaZnO4, at each charge, as a scatterer of heat", "B on In's site in different crystals, at a charge of +3, as a scatterer of heat"], "method": {"programs": "VASP 6.6.1 for the forces, phono3py 4.13 for three-phonon scattering and the Boltzmann equation, FourPhonon 1.3 for four-phonon scattering, and our own scripts for the sum over the three lowest branches, isotope scattering (by Tamura's formula), relaxations, force constants and T-matrix", "steps": ["The defect's spin and starting structure were taken from a separate search of ours in VASP, among several structures.", "It was relaxed in r²SCAN in supercells of 63 and 175 sites, and from r²SCAN's structure in HSE06 and in PBEsol in 63, each at that method's own lattice constants, in a uniform background charge, with its spin held. Its distances and stretching constants are given for the large supercell in r²SCAN, and for the small one in the other two. ", "In each of those, force constants were calculated for the guest and its first neighbours, and for any far-moved or spin-bearing atoms and their neighbours, by moves of ±0.02 Å, with symmetry used for equivalent atoms. In r²SCAN's small supercell that was done for the nearest 22 atoms, out to about the second neighbours, and every method takes the outer ones' part from there. HSE06 and PBEsol take the change from the small supercell to the large one from r²SCAN. Further out, to about 9 Å, the change in the force constants comes from the defect's strain and the pure crystal's third-order constants.", "Each phonon's rate of scattering is the T-matrix's, which holds to all orders for one defect in an endless crystal (after Mingo and others, 2010). It's averaged over the defect's orientations, multiplied by the concentration, and added to the phonon's other rates. A rate that is given for a frequency is a weighted mean over the phonons within about 12% of it, each scaled to it as the fourth power (or within about 20% and as the square, for the pure crystal's). So near a sharp resonance it can be far from the rate at that very frequency. Mass and bonds interfere, so their separate parts don't add up to the whole. A resonance here is a frequency at which one scattering channel's phase shift rises through an odd multiple of π/2, where that channel scatters as strongly as it can. It may be sharp or very broad, and is counted only if the shift goes on by at least 0.1π before it falls back. The shifts are found with the crystal's spectrum smoothed over about 0.2% of its highest frequency, so a resonance that needs a sharper feature of that spectrum, such as a flat band's edge, isn't counted. In 200 tests on coarser grids of frequencies and wavevectors, 96% gave the same result within 3%. In the others the lowest resonance moved by up to 60%, or was found on only one grid.", "The pure crystal was relaxed in each method, at 0 K and with no thermal expansion. HSE06's was relaxed in r²SCAN with the hybrid's change in the forces and stress added, as found in a supercell of 63 atoms.", "Its harmonic force constants come from moving each atom by ±0.02 Å, in r²SCAN in a supercell of 224 atoms. HSE06's and PBEsol's are those, plus the method's own difference from r²SCAN in 63 atoms. Each supercell has one k-point, away from Γ, and a cutoff of 420 eV. The dipoles' long-range part has VASP's Born charges in PBEsol, and the electronic permittivity in r²SCAN from our DFT code. It's multiplied by 1.07 in HSE06 and 0.89 in PBEsol, as fitted to their distant force constants.", "Its third- and fourth-order constants were fitted to the forces in small, randomly shaken supercells, in r²SCAN and in PBEsol. HSE06 has no fit of its own. It takes r²SCAN's, with the third order multiplied by 0.97, the ratio of the two methods' cubic forces in one shaken supercell.", "The conductivity is the lattice's alone, with three-phonon, four-phonon and natural isotope scattering, and is a mean over directions unless one is named. Relaxation times were summed over a mesh of 4,761 wavevectors, except in the three lowest branches, which our own script summed over 6,000 distinct ones that crowd towards Γ. There the three- and four-phonon rates are interpolated, with the three-phonon ones near Γ calculated on meshes two and four times as fine. For longer waves than were calculated, both are taken to fall as the square of the frequency. What the full solution of the Boltzmann equation adds to the relaxation times' result was taken from a mesh of 729 wavevectors, and the tunnelling between branches was added."], "known_error": "This method missed our pass mark against measurements at 300 K. For 11 impurities that give few free carriers, r²SCAN's added thermal resistivity is typically off by a factor of 1.6, either way, where the mark was 1.5. The worst three are off by 2.5 to 3, and the conductivity itself typically by 22%. Of 21 pairs of their samples that differ clearly, 15 are in the right order. A twelfth impurity gave no result. No oxide is in that check. It's much worse for dopants that give free carriers. For five in Si, 3C-SiC and GaN, the measured added resistivity is typically four times r²SCAN's, and can be far more, probably because the carriers' own scattering is left out. So these values aren't those of a crystal with that many free carriers. The change in the force constants is cut off beyond the nearest atoms, in every method alike. Against r²SCAN's own forces for a frozen sound wave, on ten dopants, that put the bonds' part of the scattering off by about 10% in the middle of the acoustic band, and by a typical factor of 1.5 (2.7 at worst) at the lowest frequencies tested, either way. Against published calculations of 12 defects, r²SCAN's added resistivity is within 40% for nine. For three shallow dopants it's about two to four times smaller than theirs, which we haven't explained."}, "results": {"r²SCAN": {"mean_conductivity_at_300_K_without_free_carriers_W_per_m_K": {"pure": 24.6, "1e17 per cm³": 24.6, "1e18 per cm³": 24.4, "1e19 per cm³": 22.7, "1e20 per cm³": 15.4, "1e21 per cm³": 6.66}, "defects_per_cm3_that_lower_it_by": {"a tenth": 1.3e+19, "half": 2e+20}, "with_1e20_defects_per_cm3": {"fall_at_300_K_percent": 38, "added_thermal_resistivity_at_300_K_m_K_per_kW": 25, "conductivity_at_300_K_with_part_of_the_scattering_W_per_m_K": {"the change of mass alone": 22.8, "the change of the bonds alone": 15.2}, "other_conductivities_W_per_m_K": {"across c, at 300 K": {"pure": 27.8, "with_defects": 16.8}, "along c, at 300 K": {"pure": 18.2, "with_defects": 12.5}, "at 200 K": {"pure": 43.5, "with_defects": 22.4}, "at 400 K": {"pure": 17.2, "with_defects": 11.9}, "at 600 K": {"pure": 10.6, "with_defects": 8.23}, "with boundaries that limit free paths to 20 nm, at 300 K": {"pure": 5.76, "with_defects": 4.24}, "with boundaries that limit free paths to 100 nm, at 300 K": {"pure": 10.4, "with_defects": 6.4}, "with boundaries that limit free paths to 1000 nm, at 300 K": {"pure": 17.0, "with_defects": 9.55}}, "below_which_half_of_the_heat_is_carried_by_relaxation_times_at_300_K": {"frequency_THz": {"pure": 1.7}, "free_path_nm": {"pure": 180}}, "mean_scattering_rates_of_phonons_at_300_K_per_ns": {"0.5 THz": {"by_the_defects": 0.27, "by_their_mass_alone": 0.013, "by_their_bonds_alone": 0.26, "in_the_pure_crystal": 1.8}, "1 THz": {"by_the_defects": 4.4, "by_their_mass_alone": 0.19, "by_their_bonds_alone": 4.5, "in_the_pure_crystal": 8.0}, "1.5 THz": {"by_the_defects": 21, "by_their_mass_alone": 0.89, "by_their_bonds_alone": 23, "in_the_pure_crystal": 21}, "2 THz": {"by_the_defects": 84, "by_their_mass_alone": 1.7, "by_their_bonds_alone": 95, "in_the_pure_crystal": 37}, "3 THz": {"by_the_defects": 110, "by_their_mass_alone": 13, "by_their_bonds_alone": 120, "in_the_pure_crystal": 130}, "4 THz": {"by_the_defects": 150, "by_their_mass_alone": 30, "by_their_bonds_alone": 150, "in_the_pure_crystal": 170}}}, "lowest_resonance": {"frequency_THz": 2.1}, "the_guest's_neighbours": [{"to": "1 O", "distance_Å": 1.48, "stretching_constant_eV_per_Å2": 8.6}, {"to": "1 O", "distance_Å": 1.5, "stretching_constant_eV_per_Å2": 7.8}, {"to": "1 O", "distance_Å": 1.5, "stretching_constant_eV_per_Å2": 7.1}, {"to": "1 O", "distance_Å": 1.54, "stretching_constant_eV_per_Å2": 6.2}, {"to": "1 O", "distance_Å": 2.48, "stretching_constant_eV_per_Å2": 2.7}, {"to": "1 O", "distance_Å": 3.0, "stretching_constant_eV_per_Å2": 0.3}], "In's_neighbours_in_the_pure_crystal": [{"to": "6 O", "distance_Å": 2.19, "stretching_constant_eV_per_Å2": 4.3}], "principal_stiffnesses_against_moving_that_atom_alone_eV_per_Å2": {"B": [21.8, 24.1, 27.9], "In in the pure crystal": [10.3, 19.5, 19.5]}}, "HSE06": {"mean_conductivity_at_300_K_without_free_carriers_W_per_m_K": {"pure": 25.5, "1e17 per cm³": 25.5, "1e18 per cm³": 25.3, "1e19 per cm³": 23.6, "1e20 per cm³": 16.4, "1e21 per cm³": 7.41}, "defects_per_cm3_that_lower_it_by": {"a tenth": 1.4e+19, "half": 2.3e+20}, "with_1e20_defects_per_cm3": {"fall_at_300_K_percent": 35, "added_thermal_resistivity_at_300_K_m_K_per_kW": 22, "conductivity_at_300_K_with_part_of_the_scattering_W_per_m_K": {"the change of mass alone": 23.7, "the change of the bonds alone": 16.3}, "other_conductivities_W_per_m_K": {"across c, at 300 K": {"pure": 28.7, "with_defects": 18.0}, "along c, at 300 K": {"pure": 19.1, "with_defects": 13.4}, "at 200 K": {"pure": 44.8, "with_defects": 24.0}, "at 400 K": {"pure": 17.8, "with_defects": 12.6}, "at 600 K": {"pure": 11.0, "with_defects": 8.69}, "with boundaries that limit free paths to 20 nm, at 300 K": {"pure": 5.88, "with_defects": 4.33}, "with boundaries that limit free paths to 100 nm, at 300 K": {"pure": 10.7, "with_defects": 6.66}, "with boundaries that limit free paths to 1000 nm, at 300 K": {"pure": 17.4, "with_defects": 10.1}}, "below_which_half_of_the_heat_is_carried_by_relaxation_times_at_300_K": {"frequency_THz": {"pure": 1.7}, "free_path_nm": {"pure": 180}}, "mean_scattering_rates_of_phonons_at_300_K_per_ns": {"0.5 THz": {"by_the_defects": 0.21, "by_their_mass_alone": 0.012, "by_their_bonds_alone": 0.2, "in_the_pure_crystal": 1.7}, "1 THz": {"by_the_defects": 3.3, "by_their_mass_alone": 0.18, "by_their_bonds_alone": 3.3, "in_the_pure_crystal": 8.2}, "1.5 THz": {"by_the_defects": 16, "by_their_mass_alone": 0.87, "by_their_bonds_alone": 17, "in_the_pure_crystal": 20}, "2 THz": {"by_the_defects": 53, "by_their_mass_alone": 1.8, "by_their_bonds_alone": 60, "in_the_pure_crystal": 35}, "3 THz": {"by_the_defects": 120, "by_their_mass_alone": 12, "by_their_bonds_alone": 120, "in_the_pure_crystal": 120}, "4 THz": {"by_the_defects": 150, "by_their_mass_alone": 29, "by_their_bonds_alone": 150, "in_the_pure_crystal": 170}}}, "lowest_resonance": {"frequency_THz": 2.2}, "the_guest's_neighbours": [{"to": "1 O", "distance_Å": 1.49, "stretching_constant_eV_per_Å2": 8.7}, {"to": "1 O", "distance_Å": 1.5, "stretching_constant_eV_per_Å2": 7.6}, {"to": "1 O", "distance_Å": 1.5, "stretching_constant_eV_per_Å2": 8.1}, {"to": "1 O", "distance_Å": 1.51, "stretching_constant_eV_per_Å2": 8.5}, {"to": "1 O", "distance_Å": 2.46, "stretching_constant_eV_per_Å2": 2.4}, {"to": "1 O", "distance_Å": 3.01, "stretching_constant_eV_per_Å2": 0.3}], "In's_neighbours_in_the_pure_crystal": [{"to": "6 O", "distance_Å": 2.19, "stretching_constant_eV_per_Å2": 4.1}], "principal_stiffnesses_against_moving_that_atom_alone_eV_per_Å2": {"B": [23.4, 26.5, 29.1], "In in the pure crystal": [10.3, 19.5, 19.5]}}, "PBEsol": {"mean_conductivity_at_300_K_without_free_carriers_W_per_m_K": {"pure": 23.3, "1e17 per cm³": 23.3, "1e18 per cm³": 23.1, "1e19 per cm³": 21.4, "1e20 per cm³": 14.6, "1e21 per cm³": 6.42}, "defects_per_cm3_that_lower_it_by": {"a tenth": 1.3e+19, "half": 2.1e+20}, "with_1e20_defects_per_cm3": {"fall_at_300_K_percent": 38, "added_thermal_resistivity_at_300_K_m_K_per_kW": 26, "conductivity_at_300_K_with_part_of_the_scattering_W_per_m_K": {"the change of mass alone": 21.6, "the change of the bonds alone": 14.4}, "other_conductivities_W_per_m_K": {"across c, at 300 K": {"pure": 26.2, "with_defects": 15.9}, "along c, at 300 K": {"pure": 17.5, "with_defects": 11.9}, "at 200 K": {"pure": 41.0, "with_defects": 21.2}, "at 400 K": {"pure": 16.3, "with_defects": 11.3}, "at 600 K": {"pure": 10.2, "with_defects": 7.88}, "with boundaries that limit free paths to 20 nm, at 300 K": {"pure": 5.48, "with_defects": 4.01}, "with boundaries that limit free paths to 100 nm, at 300 K": {"pure": 9.81, "with_defects": 6.02}, "with boundaries that limit free paths to 1000 nm, at 300 K": {"pure": 16.0, "with_defects": 9.01}}, "below_which_half_of_the_heat_is_carried_by_relaxation_times_at_300_K": {"frequency_THz": {"pure": 1.6}, "free_path_nm": {"pure": 190}}, "mean_scattering_rates_of_phonons_at_300_K_per_ns": {"0.5 THz": {"by_the_defects": 0.28, "by_their_mass_alone": 0.014, "by_their_bonds_alone": 0.27, "in_the_pure_crystal": 1.9}, "1 THz": {"by_the_defects": 4.5, "by_their_mass_alone": 0.2, "by_their_bonds_alone": 4.6, "in_the_pure_crystal": 8.4}, "1.5 THz": {"by_the_defects": 22, "by_their_mass_alone": 0.96, "by_their_bonds_alone": 25, "in_the_pure_crystal": 22}, "2 THz": {"by_the_defects": 110, "by_their_mass_alone": 1.8, "by_their_bonds_alone": 120, "in_the_pure_crystal": 40}, "3 THz": {"by_the_defects": 120, "by_their_mass_alone": 12, "by_their_bonds_alone": 130, "in_the_pure_crystal": 120}, "4 THz": {"by_the_defects": 140, "by_their_mass_alone": 29, "by_their_bonds_alone": 140, "in_the_pure_crystal": 190}}}, "lowest_resonance": {"frequency_THz": 2.0}, "the_guest's_neighbours": [{"to": "2 O", "distance_Å": 1.49, "stretching_constant_eV_per_Å2": 9.3}, {"to": "1 O", "distance_Å": 1.5, "stretching_constant_eV_per_Å2": 7.8}, {"to": "1 O", "distance_Å": 1.54, "stretching_constant_eV_per_Å2": 6.7}, {"to": "1 O", "distance_Å": 2.47, "stretching_constant_eV_per_Å2": 2.8}, {"to": "1 O", "distance_Å": 3.01, "stretching_constant_eV_per_Å2": 0.1}], "In's_neighbours_in_the_pure_crystal": [{"to": "6 O", "distance_Å": 2.19, "stretching_constant_eV_per_Å2": 4.1}], "principal_stiffnesses_against_moving_that_atom_alone_eV_per_Å2": {"B": [21.3, 24.3, 27.9], "In in the pure crystal": [9.7, 18.4, 18.4]}}}, "agreement": "At 300 K, 1e20 of these defects per cm³ lower the mean conductivity by 38% in r²SCAN, 35% in HSE06 and 38% in PBEsol. So the methods agree closely on the added resistivity, whose largest value is 1.20 times the smallest. Beside that of the In that it replaces, the guest's mean stiffness is 50% higher in r²SCAN, 60% higher in HSE06 and 58% higher in PBEsol. In every method the change of the bonds alone scatters more than that of mass. The lowest resonance is at 2.1 THz in r²SCAN, 2.2 THz in HSE06 and 2.0 THz in PBEsol.", "structure": {"host": {"cell_in_Å": {"r²SCAN": {"a": 3.317, "c": 25.809}, "HSE06": {"a": 3.313, "c": 25.837}, "PBEsol": {"a": 3.317, "c": 25.791}}, "sites_in_r²SCAN": [["Zn", "3a", 0.0, 0.0, -0.0004], ["In", "3a", 0.0, 0.0, 0.2153], ["Ga", "3a", 0.0, 0.0, 0.4313], ["O", "3a", 0.0, 0.0, 0.0973], ["O", "3a", 0.0, 0.0, 0.3548], ["O", "3a", 0.0, 0.0, 0.507], ["O", "3a", 0.0, 0.0, 0.9232]], "starting_structure": "a calculated one from the Materials Project"}, "the_guest's_place_in_r²SCAN_as_fractions_of_the_cell": [0.847, 0.741, 0.207], "nearby_atoms_in_r²SCAN_in_Å_from_the_guest_with_x_along_a_and_y_in_the_plane_of_a_and_b": [["B", 0.0, 0.0, 0.0], ["O", 1.29, -0.12, -0.72], ["O", 0.02, -0.99, 1.12], ["O", -1.27, -0.24, -0.77], ["O", -0.11, 1.46, 0.45], ["O", -1.35, 1.71, 1.19], ["In", -1.62, -2.22, 0.22], ["In", 1.72, -2.16, 0.2], ["O", 0.04, 0.89, -2.83], ["O", 1.91, 1.83, 1.41], ["O", 0.06, -3.11, -0.84], ["Ga", -1.53, -0.19, -2.84], ["Ga", 1.63, -0.16, -2.82], ["In", -3.21, 0.69, 0.11], ["Zn", 0.08, -1.13, 3.2], ["In", 3.35, 0.75, 0.19]]}, "notes": {"on all the methods": ["These values are for this defect alone, spread at random, with no clusters or precipitates. The higher concentrations may be far more than the crystal can dissolve.", "A charged defect comes with free carriers or with other defects that balance its charge, and their own scattering is left out, as is any heat that carriers conduct. For a shallow dopant, the free carriers can scatter more than the dopant does.", "The charge's pull on the ions is included only within the supercell. In 16 tests in r²SCAN, carrying it on to 11 Å by Coulomb's law typically raised the added resistivity by about 10% (from −4 to +21%), so it's probably a little low here, unless other charges screen that pull. The rates at the lowest frequencies typically rose by half, and at most nearly threefold, while some others fell. In 56 more tests it moved the lowest resonance by over 10% in about a tenth, and at most by a factor of two.", "Scattering by the defect's spin, or by its hopping between equivalent distortions, is left out.", "In r²SCAN the guest has moved 0.8 Å off the site of the In that it replaces, so it isn't a plain substitution.", "Spin–orbit coupling is left out.", "In r²SCAN, the added resistivity at 1e20 per cm³ changes by 0.28% without the finest mesh of wavevectors, by relaxation times, and by 0.25% if the second neighbours' own force constants come from the strain alone.", "The real material's atoms are disordered, which scatters phonons strongly. This ordered model conducts much better, so a defect lowers its conductivity by a larger share.", "The pure crystal's own force constants and scattering rates were calculated once beforehand, in 1,491 core-hours, which the runs below leave out.", "VASP prints its BRMIX warning once in a charged cell's first, rough run, since that starts from neutral atoms' density. That one is harmless."]}, "run_times": ["r²SCAN relaxation in VASP, 2 runs (63 atoms): 1,566 to 1,728 s each on 16 vCPUs (Intel Xeon).", "r²SCAN force constants in VASP, 11 runs (63 atoms): 1,910 to 3,446 s each on 16 vCPUs (AMD EPYC, Intel Xeon).", "the change in the force constants, and the supercell's stability, 8 runs: 2 s each on 4 vCPUs (AMD EPYC, Intel Xeon).", "r²SCAN relaxation in VASP, 3 runs (175 atoms): 4,406 to 6,405 s each on 32 vCPUs (AMD EPYC).", "r²SCAN force constants in VASP, 18 runs (175 atoms): 3,964 to 11,972 s each on 32 vCPUs (AMD EPYC, Intel Xeon).", "the T-matrix, and the Boltzmann equation in phono3py, 3 runs: 211 to 330 s each on 16 vCPUs (Intel Xeon).", "the scattering's phase shifts, for any resonances, 3 runs: 70 to 86 s each on 16 vCPUs (AMD EPYC, Intel Xeon).", "HSE06 relaxation in VASP, 2 runs (63 atoms): 1,277 to 1,668 s each on 32 vCPUs (Intel Xeon).", "HSE06 single point, with the orbitals' phases, in VASP (63 atoms): 505 s on 32 vCPUs (Intel Xeon).", "HSE06 force constants in VASP, 18 runs (63 atoms): 1,846 to 3,097 s each on 32 vCPUs (AMD EPYC, Intel Xeon).", "PBEsol relaxation in VASP (63 atoms): 746 s on 16 vCPUs (Intel Xeon).", "PBEsol force constants in VASP, 3 runs (63 atoms): 2,910 to 3,665 s each on 16 vCPUs (AMD EPYC)."]}